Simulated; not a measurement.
{"formula": "Ca2MgAs2", "space_group": "Cmc2_1", "property": "point defect", "of": {"defect": "La on Ca's site", "site": ["Ca", "4a", 0, 0.2013, 0.3364]}, "method": {"name": "HSE06 supercell at one k-point, with the atoms held where r²SCAN+rVV10 left them after a search in PBEsol, and corrected for its size", "program": "VASP 6.6.1, with our DFT code for the band gap and the permittivities, and pydefect 0.10.1 for the correction"}, "notes": ["Charges from +1 to −1 were calculated, in a supercell of 50 atoms whose images lie 11.0 Å apart. There, at one mean-value k-point, away from Γ, VASP relaxed eleven defect structures with PBEsol, and then, with r²SCAN+rVV10, the best at each charge that the defect held. A relaxation stops, often at its first step in the second functional, once it is predicted to gain under 4 meV more in the first or 8 meV in the second, and that gain is counted. One that runs out of steps may have up to 50 meV left. The size correction (after Kumagai and Oba) uses a static permittivity of 14.3 to 15.1 by axis. Of two sites it is on the one that is lowest at a charge of +1, by 0.25 eV in PBEsol. Its other charges were started only there, and on another site its levels may differ.", "Only the nearest neighbours are listed, so longer bonds may be left out.", "A shallow level's depth isn't the hybrid's own, since the model takes its mass and permittivity from the study in r²SCAN.", "The remaining notes are on the crystal's structure and ground state.", "The gap in r²SCAN+rVV10 is typically 20 to 30% too narrow, by our tests."], "caution": "Some of these results are doubtful; see the notes after them.", "structure": {"cell": {"a": 4.284, "b": 16.198, "c": 7.205}, "sites": [["Ca", "4a", 0, 0.0345, 0], ["Ca", "4a", 0, 0.2013, 0.3364], ["Mg", "4a", 0, 0.4022, 0.157], ["As", "4a", 0, 0.1767, 0.7513], ["As", "4a", 0, 0.4383, 0.7918]], "relaxed_in": "r²SCAN+rVV10", "starting_structure": "a calculated one, made by putting other elements into a structure from the Materials Project or the Crystallography Open Database and relaxing it with the learned potential PET-OMat"}, "values": {"host_band_gap_eV": 1.9, "stable_charges": [1, 0], "transition_levels": [{"charges": "+1/0", "above_valence_band_eV": 1.87, "below_conduction_band_eV": 0.02, "kind": "shallow donor"}]}, "ground_state": {"method": "r²SCAN+rVV10", "program": "our DFT code", "energy_above_hull_meV_per_atom": 0, "magnetic_order": "none"}, "notes_on_the_results": {"notes": ["VASP then ran HSE06 on two of the defect's structures and on the perfect cell, with the atoms held. Those are the states that were stable in r²SCAN or might become so, with any other spin that lay lowest in PBEsol but that neither of the two could hold, and the hybrid hasn't tested any other charge. The valence-band top is the perfect cell's highest level, moved by r²SCAN's step from its k-point to the true top, and the gap of 1.9 eV is HSE06's by our DFT code.", "As the Fermi level rises through the gap, the defect's charge goes from +1 to 0. (+1/0) is shallow: no deeper state of its electron was found, and a hydrogen-like model with a calculated band mass of 0.37 free-electron masses binds it by roughly 0.023 eV. No negative state was found to be stable in the gap.", "Counting from the valence-band top, the study from r²SCAN+rVV10's energies, in the same gap, has (+1/0) shallow, about 0.023 eV from the conduction-band bottom by a hydrogen-like model.", "At a charge of +1, it has 5 As at 2.98 to 3.10 Å, 3 Mg at 3.55 to 3.64 Å and 1 Ca at 3.65 Å, where Ca had 5 As at 2.98 to 3.13 Å, 3 Mg at 3.50 to 3.57 Å and 1 Ca at 3.63 Å.", "Where La has a partly filled d or f shell, its levels are less sure, since its structures and spins come from semilocal functionals, and a hybrid too can misplace such a shell. At a charge of −1 the extra electrons spread widely from each of the search's usual starting structures that settled in PBEsol, whose conduction band lies too low. So four distorted starting structures were relaxed again at a k-point where that band lies 0.09 eV higher. None gave a settled structure with those electrons localised in the gap. A DX centre isn't ruled out."], "on_the_method": {"known_error": "Twenty donors' levels were 0.13 eV from measured ones on average, but the eight deeper than 0.1 eV were 0.3 off and the worst 1.2."}}, "run_times": {"this_property": ["Our DFT code, r²SCAN single point, 2 runs (10 atoms): 10 s (48 k-points) and 23 s (162 k-points) on 4 vCPUs (AMD EPYC).", "Our DFT code, r²SCAN single point with band energies, 4 runs (10 atoms, 48 k-points): from 9 s (bands at 7 k-points) to 32 s (bands at 67 k-points) on 4 vCPUs (AMD EPYC), summing to 66 s.", "Our DFT code, HSE06 single point with band energies (10 atoms, 48 k-points, bands at 2 k-points): 75 s on 16 vCPUs (AMD EPYC).", "Our DFT code, r²SCAN single point with band energies (10 atoms, 80 k-points, bands at 4 k-points): 14 s on 4 vCPUs (AMD EPYC).", "Our DFT code, r²SCAN DFPT Γ-point phonons, permittivity and Born charges with their ground state (10 atoms, 60 k-points, further k-points of its own for the field's response): 41 s on 16 vCPUs (AMD EPYC).", "pydefect, finite-size charge corrections, 12 runs: 2 to 3 s each on 4 vCPUs, summing to 27 s.", "Its runs, timed or not, include those on the perfect crystal, and the semilocal search for the defect's structures."]}}